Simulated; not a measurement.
{"series": "A film of tetragonal (P4mm) PbTiO₃ (001), 16 cation planes thick, ending in TiO₂ below and PbO above, at the polar bulk's lattice, between two like electrodes", "what_changes": "both electrodes", "about": "These values are gathered from the members' own records, and the series may have further members that aren't given here. A pair of members is compared in the methods that have both. The methods disagree on it if two put it in opposite orders, each by more than any stated margin, and it's otherwise too close to tell if one is within that margin. Signs are counted likewise. A percentage is null where the mean size is within the margin. Agreement between methods doesn't show that they're right.", "quantities": [{"quantity": "the electron barrier at the top electrode, with the polarisation pointing towards it, with HSE06's band edges, in eV", "methods_and_checks": ["Each is a shorted, periodic stack at 0 K, relaxed in r²SCAN+rVV10 in VASP from one domain, with interfaces that the learned potential PET-MAD proposed. The other methods are single points on that structure. The electrodes are strained onto the film, by amounts and in cells that can differ between members. An alloy is one ordered arrangement. A stack with an electrode of pure Fe, Co or Ni has collinear spin, and any other has no spin, even if it's magnetic. A barrier is the distance from the Fermi level to the film's band edge, extrapolated to its outermost cations along the straight line of the electrostatic potential at its middle's atoms, whose slope is the field. In a polar (001) fluorite that line is fitted with a tail from each face, which falls to 31% a plane, so its field is the one that the middle would have without the faces' distortions. The values with HSE06's edges are r²SCAN+rVV10's, moved by HSE06's shift of the edge in the film's bulk, so for one bulk their changes are r²SCAN+rVV10's own. These ideal interfaces miss our marks against measured ones, which are rough, oxidised and full of defects. Our 52 barriers with HSE06's edges are a mean of 0.6 eV (28%) off, counting three that we couldn't calculate as wholly wrong, and their changes between electrodes 0.47 eV (94%), with 71% of signs right. In GaN the Fermi level always came out too near the valence band, by up to 1.2 eV. In our own tests, HSE06 in the whole stack differed from its edges alone by a mean of 0.15 eV, and by up to 0.7 (25%). An electrode twice as thick moved two stacks' barriers by up to 0.07 eV (3%), and Quantum ESPRESSO matched VASP's PBEsol barriers to a mean of 0.01 eV (under 1%). Faces of nearly the same energy can have very different barriers, and the search can miss a lower one. Between HfO₂, Hf₀.₅Zr₀.₅O₂ and ZrO₂ on one electrode, beyond the usual shift between those films, 30% of the barriers differed by over 0.25 eV (14% of their mean), and the worst by 2.5 eV, which can reverse the change on switching. So such a difference may come from the face that was found, and not from the film or electrode."], "members": [{"member": "Ag(001)", "note": "Its cell has 15 Å², with an electrode strained by up to 5%. Polarised downwards: Its polarisation reversed. The film is reconstructed at both faces, which can move a barrier by several tenths of an eV. It has doubts on the k-mesh and carriers that may spill into the film in r²SCAN+rVV10."}, {"member": "Al(001)", "note": "Its cell has 15 Å², with an electrode strained by up to 3%. It has doubts on a distorted electrode, the k-mesh and spin. ", "HSE06's edges on r²SCAN+rVV10's line-up": 0.86}, {"member": "Au(001)", "note": "Its cell has 15 Å², with an electrode strained by up to 6%. Polarised downwards: Its polarisation reversed. The film is reconstructed at both faces, which can move a barrier by several tenths of an eV. It has doubts on the k-mesh and a band edge that may pin a lower method.", "HSE06's edges on r²SCAN+rVV10's line-up": 0.9}, {"member": "Co-ended CoAl(001)", "note": "Its cell has 15 Å², with an electrode strained by up to 3%. It has doubts on the k-mesh and spin. "}, {"member": "Cr(001)", "note": "Its cell has 15 Å², with an electrode strained by up to 3%. It has doubts on the k-mesh and spin. "}, {"member": "Cu(001)", "note": "Its cell has 15 Å², with an electrode strained by up to 9%. Polarised downwards: Its polarisation reversed. The film is reconstructed at both faces, which can move a barrier by several tenths of an eV. It has doubts on carriers that may spill into the film in r²SCAN+rVV10."}, {"member": "Ir(001)", "note": "Its cell has 15 Å², with an electrode strained by up to 1%. It has doubts on the k-mesh. ", "HSE06's edges on r²SCAN+rVV10's line-up": 1.52}, {"member": "Ir-ended IrAl(001)", "note": "Its cell has 15 Å², with an electrode strained by up to 8%. It has doubts on the k-mesh. ", "HSE06's edges on r²SCAN+rVV10's line-up": 1.29}, {"member": "Ni-ended NiAl(001)", "note": "Its cell has 15 Å², with an electrode strained by up to 4%. It has doubts on the k-mesh and a band edge that may pin a lower method. ", "HSE06's edges on r²SCAN+rVV10's line-up": 0.98}, {"member": "Pd(001)", "note": "Its cell has 15 Å², with an electrode strained by up to 1%. It has doubts on spin and carriers that may spill into the film in r²SCAN+rVV10.", "HSE06's edges on r²SCAN+rVV10's line-up": 1.18}, {"member": "Pt(001)", "note": "Its cell has 15 Å², with an electrode strained by up to 1%. It has doubts on the k-mesh and carriers that may spill into the film in r²SCAN+rVV10.", "HSE06's edges on r²SCAN+rVV10's line-up": 1.47}, {"member": "Rh(001)", "note": "Its cell has 15 Å², with an electrode strained by up to 2%. It has doubts on the k-mesh. ", "HSE06's edges on r²SCAN+rVV10's line-up": 1.42}, {"member": "Rh-ended RhAl(001)", "note": "Its cell has 15 Å², with an electrode strained by up to 8%. It has doubts on the k-mesh. ", "HSE06's edges on r²SCAN+rVV10's line-up": 1.22}, {"member": "Ru-ended RuAl(001)", "note": "Its cell has 15 Å², with an electrode strained by up to 8%. It has doubts on the k-mesh and spin. ", "HSE06's edges on r²SCAN+rVV10's line-up": 1.04}, {"member": "TiN(001)", "note": "Its cell has 15 Å², with an electrode strained by up to 8%. It has doubts on the k-mesh. "}, {"member": "V(001)", "note": "Its cell has 15 Å², with an electrode strained by up to 8%. It has doubts on the k-mesh, spin and a barrier that electrons in the film probably pin. ", "HSE06's edges on r²SCAN+rVV10's line-up": 0.58}, {"member": "VN(001)", "note": "Its cell has 15 Å², with an electrode strained by up to 5%. It has doubts on the k-mesh, spin and a barrier that electrons in the film probably pin. "}]}, {"quantity": "the electron barrier at the top electrode, with the polarisation pointing towards it, in eV", "methods_and_checks": ["Each is a shorted, periodic stack at 0 K, relaxed in r²SCAN+rVV10 in VASP from one domain, with interfaces that the learned potential PET-MAD proposed. The other methods are single points on that structure. The electrodes are strained onto the film, by amounts and in cells that can differ between members. An alloy is one ordered arrangement. A stack with an electrode of pure Fe, Co or Ni has collinear spin, and any other has no spin, even if it's magnetic. A barrier is the distance from the Fermi level to the film's band edge, extrapolated to its outermost cations along the straight line of the electrostatic potential at its middle's atoms, whose slope is the field. In a polar (001) fluorite that line is fitted with a tail from each face, which falls to 31% a plane, so its field is the one that the middle would have without the faces' distortions. These ideal interfaces miss our marks against measured ones, which are rough, oxidised and full of defects. Our 52 barriers with HSE06's edges are a mean of 0.6 eV (28%) off, counting three that we couldn't calculate as wholly wrong, and their changes between electrodes 0.47 eV (94%), with 71% of signs right. In GaN the Fermi level always came out too near the valence band, by up to 1.2 eV. In our own tests, HSE06 in the whole stack differed from its edges alone by a mean of 0.15 eV, and by up to 0.7 (25%). An electrode twice as thick moved two stacks' barriers by up to 0.07 eV (3%), and Quantum ESPRESSO matched VASP's PBEsol barriers to a mean of 0.01 eV (under 1%). Faces of nearly the same energy can have very different barriers, and the search can miss a lower one. Between HfO₂, Hf₀.₅Zr₀.₅O₂ and ZrO₂ on one electrode, beyond the usual shift between those films, 30% of the barriers differed by over 0.25 eV (14% of their mean), and the worst by 2.5 eV, which can reverse the change on switching. So such a difference may come from the face that was found, and not from the film or electrode."], "members": [{"member": "Ag(001)", "note": "Its cell has 15 Å², with an electrode strained by up to 5%. Polarised downwards: Its polarisation reversed. The film is reconstructed at both faces, which can move a barrier by several tenths of an eV. It has doubts on the k-mesh and carriers that may spill into the film in r²SCAN+rVV10."}, {"member": "Al(001)", "note": "Its cell has 15 Å², with an electrode strained by up to 3%. It has doubts on a distorted electrode, the k-mesh and spin. ", "r²SCAN+rVV10": 0.34, "LDA": 0.2, "RPBE": 0.26}, {"member": "Au(001)", "note": "Its cell has 15 Å², with an electrode strained by up to 6%. Polarised downwards: Its polarisation reversed. The film is reconstructed at both faces, which can move a barrier by several tenths of an eV. It has doubts on the k-mesh and a band edge that may pin a lower method.", "PBEsol": 0.28, "RPBE": 0.27}, {"member": "Co-ended CoAl(001)", "note": "Its cell has 15 Å², with an electrode strained by up to 3%. It has doubts on the k-mesh and spin. ", "r²SCAN+rVV10": -0.2, "PBEsol": -0.2}, {"member": "Cr(001)", "note": "Its cell has 15 Å², with an electrode strained by up to 3%. It has doubts on the k-mesh and spin. "}, {"member": "Cu(001)", "note": "Its cell has 15 Å², with an electrode strained by up to 9%. Polarised downwards: Its polarisation reversed. The film is reconstructed at both faces, which can move a barrier by several tenths of an eV. It has doubts on carriers that may spill into the film in r²SCAN+rVV10."}, {"member": "Ir(001)", "note": "Its cell has 15 Å², with an electrode strained by up to 1%. It has doubts on the k-mesh. ", "PBEsol": 0.8, "RPBE": 0.82, "TASK": 1.16}, {"member": "Ir-ended IrAl(001)", "note": "Its cell has 15 Å², with an electrode strained by up to 8%. It has doubts on the k-mesh. ", "PBEsol": 0.59, "LDA": 0.52, "TASK": 0.88}, {"member": "Ni-ended NiAl(001)", "note": "Its cell has 15 Å², with an electrode strained by up to 4%. It has doubts on the k-mesh and a band edge that may pin a lower method. ", "PBEsol": 0.31, "RPBE": 0.33}, {"member": "Pd(001)", "note": "Its cell has 15 Å², with an electrode strained by up to 1%. It has doubts on spin and carriers that may spill into the film in r²SCAN+rVV10.", "PBEsol": 0.52, "TASK": 0.78}, {"member": "Pt(001)", "note": "Its cell has 15 Å², with an electrode strained by up to 1%. It has doubts on the k-mesh and carriers that may spill into the film in r²SCAN+rVV10.", "r²SCAN+rVV10": 0.94, "LDA": 0.69, "RPBE": 0.78, "TASK": 1.12}, {"member": "Rh(001)", "note": "Its cell has 15 Å², with an electrode strained by up to 2%. It has doubts on the k-mesh. ", "PBEsol": 0.73, "TASK": 1.03}, {"member": "Rh-ended RhAl(001)", "note": "Its cell has 15 Å², with an electrode strained by up to 8%. It has doubts on the k-mesh. ", "PBEsol": 0.54, "TASK": 0.81}, {"member": "Ru-ended RuAl(001)", "note": "Its cell has 15 Å², with an electrode strained by up to 8%. It has doubts on the k-mesh and spin. ", "r²SCAN+rVV10": 0.52, "LDA": 0.34}, {"member": "TiN(001)", "note": "Its cell has 15 Å², with an electrode strained by up to 8%. It has doubts on the k-mesh. ", "r²SCAN+rVV10": -0.27, "PBEsol": -0.31, "RPBE": -0.29}, {"member": "V(001)", "note": "Its cell has 15 Å², with an electrode strained by up to 8%. It has doubts on the k-mesh, spin and a barrier that electrons in the film probably pin. "}, {"member": "VN(001)", "note": "Its cell has 15 Å², with an electrode strained by up to 5%. It has doubts on the k-mesh, spin and a barrier that electrons in the film probably pin. ", "RPBE": -0.11}]}, {"quantity": "the upward polarisation in the film's middle, as a share of the bulk's at the same strain, after relaxing from the upward state", "methods_and_checks": ["Each is a shorted, periodic stack at 0 K, relaxed in r²SCAN+rVV10 in VASP from one domain, with interfaces that the learned potential PET-MAD proposed. The other methods are single points on that structure. The electrodes are strained onto the film, by amounts and in cells that can differ between members. An alloy is one ordered arrangement. A stack with an electrode of pure Fe, Co or Ni has collinear spin, and any other has no spin, even if it's magnetic. The barriers' changes on switching also miss our mark. Eight are a mean of 0.7 eV (130%) from measured ones, which is worse than guessing no change. SrRuO₃'s screening length on BaTiO₃ is 2.1 and 3.4 times two measured ones. An electrode twice as thick moved two stacks' changes by 0.05 eV (14 and 10%). Faces of nearly the same energy can have very different barriers, and the search can miss a lower one. Between HfO₂, Hf₀.₅Zr₀.₅O₂ and ZrO₂ on one electrode, beyond the usual shift between those films, 30% of the barriers differed by over 0.25 eV (14% of their mean), and the worst by 2.5 eV, which can reverse the change on switching. So such a difference may come from the face that was found, and not from the film or electrode."], "members": [{"member": "Ag(001)", "note": "Its cell has 15 Å², with an electrode strained by up to 5%. Polarised downwards: Its polarisation reversed. The film is reconstructed at both faces, which can move a barrier by several tenths of an eV. It has doubts on the k-mesh and carriers that may spill into the film in r²SCAN+rVV10.", "r²SCAN+rVV10": 0.84}, {"member": "Al(001)", "note": "Its cell has 15 Å², with an electrode strained by up to 3%. It has doubts on a distorted electrode, the k-mesh and spin. ", "r²SCAN+rVV10": 1.07}, {"member": "Au(001)", "note": "Its cell has 15 Å², with an electrode strained by up to 6%. Polarised downwards: Its polarisation reversed. The film is reconstructed at both faces, which can move a barrier by several tenths of an eV. It has doubts on the k-mesh and a band edge that may pin a lower method.", "r²SCAN+rVV10": 0.84}, {"member": "Co-ended CoAl(001)", "note": "Its cell has 15 Å², with an electrode strained by up to 3%. It has doubts on the k-mesh and spin. ", "r²SCAN+rVV10": 0.8}, {"member": "Cr(001)", "note": "Its cell has 15 Å², with an electrode strained by up to 3%. It has doubts on the k-mesh and spin. ", "r²SCAN+rVV10": 0.94}, {"member": "Cu(001)", "note": "Its cell has 15 Å², with an electrode strained by up to 9%. Polarised downwards: Its polarisation reversed. The film is reconstructed at both faces, which can move a barrier by several tenths of an eV. It has doubts on carriers that may spill into the film in r²SCAN+rVV10.", "r²SCAN+rVV10": 0.9}, {"member": "Ir(001)", "note": "Its cell has 15 Å², with an electrode strained by up to 1%. It has doubts on the k-mesh. ", "r²SCAN+rVV10": 1.05}, {"member": "Ir-ended IrAl(001)", "note": "Its cell has 15 Å², with an electrode strained by up to 8%. It has doubts on the k-mesh. "}, {"member": "Ni-ended NiAl(001)", "note": "Its cell has 15 Å², with an electrode strained by up to 4%. It has doubts on the k-mesh and a band edge that may pin a lower method. ", "r²SCAN+rVV10": 0.93}, {"member": "Pd(001)", "note": "Its cell has 15 Å², with an electrode strained by up to 1%. It has doubts on spin and carriers that may spill into the film in r²SCAN+rVV10.", "r²SCAN+rVV10": 0.93}, {"member": "Pt(001)", "note": "Its cell has 15 Å², with an electrode strained by up to 1%. It has doubts on the k-mesh and carriers that may spill into the film in r²SCAN+rVV10.", "r²SCAN+rVV10": 1.01}, {"member": "Rh(001)", "note": "Its cell has 15 Å², with an electrode strained by up to 2%. It has doubts on the k-mesh. "}, {"member": "Rh-ended RhAl(001)", "note": "Its cell has 15 Å², with an electrode strained by up to 8%. It has doubts on the k-mesh. ", "r²SCAN+rVV10": 0.96}, {"member": "Ru-ended RuAl(001)", "note": "Its cell has 15 Å², with an electrode strained by up to 8%. It has doubts on the k-mesh and spin. ", "r²SCAN+rVV10": 0.98}, {"member": "TiN(001)", "note": "Its cell has 15 Å², with an electrode strained by up to 8%. It has doubts on the k-mesh. ", "r²SCAN+rVV10": 0.94}, {"member": "V(001)", "note": "Its cell has 15 Å², with an electrode strained by up to 8%. It has doubts on the k-mesh, spin and a barrier that electrons in the film probably pin. ", "r²SCAN+rVV10": 1.05}, {"member": "VN(001)", "note": "Its cell has 15 Å², with an electrode strained by up to 5%. It has doubts on the k-mesh, spin and a barrier that electrons in the film probably pin. ", "r²SCAN+rVV10": 0.98}]}, {"quantity": "the downward polarisation in the film's middle, as a share of the bulk's at the same strain, after relaxing from the downward state", "methods_and_checks": ["Each is a shorted, periodic stack at 0 K, relaxed in r²SCAN+rVV10 in VASP from one domain, with interfaces that the learned potential PET-MAD proposed. The other methods are single points on that structure. The electrodes are strained onto the film, by amounts and in cells that can differ between members. An alloy is one ordered arrangement. A stack with an electrode of pure Fe, Co or Ni has collinear spin, and any other has no spin, even if it's magnetic. The barriers' changes on switching also miss our mark. Eight are a mean of 0.7 eV (130%) from measured ones, which is worse than guessing no change. SrRuO₃'s screening length on BaTiO₃ is 2.1 and 3.4 times two measured ones. An electrode twice as thick moved two stacks' changes by 0.05 eV (14 and 10%). Faces of nearly the same energy can have very different barriers, and the search can miss a lower one. Between HfO₂, Hf₀.₅Zr₀.₅O₂ and ZrO₂ on one electrode, beyond the usual shift between those films, 30% of the barriers differed by over 0.25 eV (14% of their mean), and the worst by 2.5 eV, which can reverse the change on switching. So such a difference may come from the face that was found, and not from the film or electrode."], "members": [{"member": "Ag(001)", "note": "Its cell has 15 Å², with an electrode strained by up to 5%. Polarised downwards: Its polarisation reversed. The film is reconstructed at both faces, which can move a barrier by several tenths of an eV. It has doubts on the k-mesh and carriers that may spill into the film in r²SCAN+rVV10.", "r²SCAN+rVV10": -0.81}, {"member": "Al(001)", "note": "Its cell has 15 Å², with an electrode strained by up to 3%. It has doubts on a distorted electrode, the k-mesh and spin. "}, {"member": "Au(001)", "note": "Its cell has 15 Å², with an electrode strained by up to 6%. Polarised downwards: Its polarisation reversed. The film is reconstructed at both faces, which can move a barrier by several tenths of an eV. It has doubts on the k-mesh and a band edge that may pin a lower method.", "r²SCAN+rVV10": -0.83}, {"member": "Co-ended CoAl(001)", "note": "Its cell has 15 Å², with an electrode strained by up to 3%. It has doubts on the k-mesh and spin. ", "r²SCAN+rVV10": 0.84}, {"member": "Cr(001)", "note": "Its cell has 15 Å², with an electrode strained by up to 3%. It has doubts on the k-mesh and spin. ", "r²SCAN+rVV10": 0.97}, {"member": "Cu(001)", "note": "Its cell has 15 Å², with an electrode strained by up to 9%. Polarised downwards: Its polarisation reversed. The film is reconstructed at both faces, which can move a barrier by several tenths of an eV. It has doubts on carriers that may spill into the film in r²SCAN+rVV10.", "r²SCAN+rVV10": -0.87}, {"member": "Ir(001)", "note": "Its cell has 15 Å², with an electrode strained by up to 1%. It has doubts on the k-mesh. ", "r²SCAN+rVV10": 0.73}, {"member": "Ir-ended IrAl(001)", "note": "Its cell has 15 Å², with an electrode strained by up to 8%. It has doubts on the k-mesh. ", "r²SCAN+rVV10": 0.86}, {"member": "Ni-ended NiAl(001)", "note": "Its cell has 15 Å², with an electrode strained by up to 4%. It has doubts on the k-mesh and a band edge that may pin a lower method. "}, {"member": "Pd(001)", "note": "Its cell has 15 Å², with an electrode strained by up to 1%. It has doubts on spin and carriers that may spill into the film in r²SCAN+rVV10."}, {"member": "Pt(001)", "note": "Its cell has 15 Å², with an electrode strained by up to 1%. It has doubts on the k-mesh and carriers that may spill into the film in r²SCAN+rVV10.", "r²SCAN+rVV10": 0.8}, {"member": "Rh(001)", "note": "Its cell has 15 Å², with an electrode strained by up to 2%. It has doubts on the k-mesh. ", "r²SCAN+rVV10": 0.69}, {"member": "Rh-ended RhAl(001)", "note": "Its cell has 15 Å², with an electrode strained by up to 8%. It has doubts on the k-mesh. "}, {"member": "Ru-ended RuAl(001)", "note": "Its cell has 15 Å², with an electrode strained by up to 8%. It has doubts on the k-mesh and spin. ", "r²SCAN+rVV10": 0.9}, {"member": "TiN(001)", "note": "Its cell has 15 Å², with an electrode strained by up to 8%. It has doubts on the k-mesh. ", "r²SCAN+rVV10": 0.92}, {"member": "V(001)", "note": "Its cell has 15 Å², with an electrode strained by up to 8%. It has doubts on the k-mesh, spin and a barrier that electrons in the film probably pin. ", "r²SCAN+rVV10": 0.94}, {"member": "VN(001)", "note": "Its cell has 15 Å², with an electrode strained by up to 5%. It has doubts on the k-mesh, spin and a barrier that electrons in the film probably pin. ", "r²SCAN+rVV10": 0.98}]}, {"quantity": "the electron barrier at the top electrode, with the polarisation pointing away from it, with HSE06's band edges, in eV", "methods_and_checks": ["Each is a shorted, periodic stack at 0 K, relaxed in r²SCAN+rVV10 in VASP from one domain, with interfaces that the learned potential PET-MAD proposed. The other methods are single points on that structure. The electrodes are strained onto the film, by amounts and in cells that can differ between members. An alloy is one ordered arrangement. A stack with an electrode of pure Fe, Co or Ni has collinear spin, and any other has no spin, even if it's magnetic. A barrier is the distance from the Fermi level to the film's band edge, extrapolated to its outermost cations along the straight line of the electrostatic potential at its middle's atoms, whose slope is the field. In a polar (001) fluorite that line is fitted with a tail from each face, which falls to 31% a plane, so its field is the one that the middle would have without the faces' distortions. The values with HSE06's edges are r²SCAN+rVV10's, moved by HSE06's shift of the edge in the film's bulk, so for one bulk their changes are r²SCAN+rVV10's own. These ideal interfaces miss our marks against measured ones, which are rough, oxidised and full of defects. Our 52 barriers with HSE06's edges are a mean of 0.6 eV (28%) off, counting three that we couldn't calculate as wholly wrong, and their changes between electrodes 0.47 eV (94%), with 71% of signs right. In GaN the Fermi level always came out too near the valence band, by up to 1.2 eV. In our own tests, HSE06 in the whole stack differed from its edges alone by a mean of 0.15 eV, and by up to 0.7 (25%). An electrode twice as thick moved two stacks' barriers by up to 0.07 eV (3%), and Quantum ESPRESSO matched VASP's PBEsol barriers to a mean of 0.01 eV (under 1%). Faces of nearly the same energy can have very different barriers, and the search can miss a lower one. Between HfO₂, Hf₀.₅Zr₀.₅O₂ and ZrO₂ on one electrode, beyond the usual shift between those films, 30% of the barriers differed by over 0.25 eV (14% of their mean), and the worst by 2.5 eV, which can reverse the change on switching. So such a difference may come from the face that was found, and not from the film or electrode."]}, {"quantity": "the electron barrier at the top electrode, with the polarisation pointing away from it, in eV", "methods_and_checks": ["Each is a shorted, periodic stack at 0 K, relaxed in r²SCAN+rVV10 in VASP from one domain, with interfaces that the learned potential PET-MAD proposed. The other methods are single points on that structure. The electrodes are strained onto the film, by amounts and in cells that can differ between members. An alloy is one ordered arrangement. A stack with an electrode of pure Fe, Co or Ni has collinear spin, and any other has no spin, even if it's magnetic. A barrier is the distance from the Fermi level to the film's band edge, extrapolated to its outermost cations along the straight line of the electrostatic potential at its middle's atoms, whose slope is the field. In a polar (001) fluorite that line is fitted with a tail from each face, which falls to 31% a plane, so its field is the one that the middle would have without the faces' distortions. These ideal interfaces miss our marks against measured ones, which are rough, oxidised and full of defects. Our 52 barriers with HSE06's edges are a mean of 0.6 eV (28%) off, counting three that we couldn't calculate as wholly wrong, and their changes between electrodes 0.47 eV (94%), with 71% of signs right. In GaN the Fermi level always came out too near the valence band, by up to 1.2 eV. In our own tests, HSE06 in the whole stack differed from its edges alone by a mean of 0.15 eV, and by up to 0.7 (25%). An electrode twice as thick moved two stacks' barriers by up to 0.07 eV (3%), and Quantum ESPRESSO matched VASP's PBEsol barriers to a mean of 0.01 eV (under 1%). Faces of nearly the same energy can have very different barriers, and the search can miss a lower one. Between HfO₂, Hf₀.₅Zr₀.₅O₂ and ZrO₂ on one electrode, beyond the usual shift between those films, 30% of the barriers differed by over 0.25 eV (14% of their mean), and the worst by 2.5 eV, which can reverse the change on switching. So such a difference may come from the face that was found, and not from the film or electrode."]}, {"quantity": "the top electrode's electron barrier with the polarisation pointing away from it, less that with it pointing towards it, in eV", "methods_and_checks": ["Each is a shorted, periodic stack at 0 K, relaxed in r²SCAN+rVV10 in VASP from one domain, with interfaces that the learned potential PET-MAD proposed. The other methods are single points on that structure. The electrodes are strained onto the film, by amounts and in cells that can differ between members. An alloy is one ordered arrangement. A stack with an electrode of pure Fe, Co or Ni has collinear spin, and any other has no spin, even if it's magnetic. A barrier is the distance from the Fermi level to the film's band edge, extrapolated to its outermost cations along the straight line of the electrostatic potential at its middle's atoms, whose slope is the field. In a polar (001) fluorite that line is fitted with a tail from each face, which falls to 31% a plane, so its field is the one that the middle would have without the faces' distortions. A cubic electrode on a perovskite starts from one registry in both polarities, and otherwise each polarity has its own lowest interfaces. A change in their bonding can outweigh the imperfect screening, and reverse the sign. The barriers' changes on switching also miss our mark. Eight are a mean of 0.7 eV (130%) from measured ones, which is worse than guessing no change. SrRuO₃'s screening length on BaTiO₃ is 2.1 and 3.4 times two measured ones. An electrode twice as thick moved two stacks' changes by 0.05 eV (14 and 10%). Faces of nearly the same energy can have very different barriers, and the search can miss a lower one. Between HfO₂, Hf₀.₅Zr₀.₅O₂ and ZrO₂ on one electrode, beyond the usual shift between those films, 30% of the barriers differed by over 0.25 eV (14% of their mean), and the worst by 2.5 eV, which can reverse the change on switching. So such a difference may come from the face that was found, and not from the film or electrode."]}, {"quantity": "the top electrode's effective screening length, in Å", "methods_and_checks": ["Each is a shorted, periodic stack at 0 K, relaxed in r²SCAN+rVV10 in VASP from one domain, with interfaces that the learned potential PET-MAD proposed. The other methods are single points on that structure. The electrodes are strained onto the film, by amounts and in cells that can differ between members. An alloy is one ordered arrangement. A stack with an electrode of pure Fe, Co or Ni has collinear spin, and any other has no spin, even if it's magnetic. A barrier is the distance from the Fermi level to the film's band edge, extrapolated to its outermost cations along the straight line of the electrostatic potential at its middle's atoms, whose slope is the field. In a polar (001) fluorite that line is fitted with a tail from each face, which falls to 31% a plane, so its field is the one that the middle would have without the faces' distortions. The effective screening length is ε₀ times the barrier's change on switching, over the displacement field's. A cubic electrode on a perovskite starts from one registry in both polarities, and otherwise each polarity has its own lowest interfaces. A change in their bonding can outweigh the imperfect screening, and reverse the sign. The barriers' changes on switching also miss our mark. Eight are a mean of 0.7 eV (130%) from measured ones, which is worse than guessing no change. SrRuO₃'s screening length on BaTiO₃ is 2.1 and 3.4 times two measured ones. An electrode twice as thick moved two stacks' changes by 0.05 eV (14 and 10%). Faces of nearly the same energy can have very different barriers, and the search can miss a lower one. Between HfO₂, Hf₀.₅Zr₀.₅O₂ and ZrO₂ on one electrode, beyond the usual shift between those films, 30% of the barriers differed by over 0.25 eV (14% of their mean), and the worst by 2.5 eV, which can reverse the change on switching. So such a difference may come from the face that was found, and not from the film or electrode."]}, {"quantity": "the built-in voltage, as the top's electron barrier less the bottom's at no displacement field, in V", "methods_and_checks": ["Each is a shorted, periodic stack at 0 K, relaxed in r²SCAN+rVV10 in VASP from one domain, with interfaces that the learned potential PET-MAD proposed. The other methods are single points on that structure. The electrodes are strained onto the film, by amounts and in cells that can differ between members. An alloy is one ordered arrangement. A stack with an electrode of pure Fe, Co or Ni has collinear spin, and any other has no spin, even if it's magnetic. A barrier is the distance from the Fermi level to the film's band edge, extrapolated to its outermost cations along the straight line of the electrostatic potential at its middle's atoms, whose slope is the field. In a polar (001) fluorite that line is fitted with a tail from each face, which falls to 31% a plane, so its field is the one that the middle would have without the faces' distortions. The four built-in voltages that we checked against measurements were a mean of 1.3 V (about 190%) off, and two had the wrong sign. Faces of nearly the same energy can have very different barriers, and the search can miss a lower one. Between HfO₂, Hf₀.₅Zr₀.₅O₂ and ZrO₂ on one electrode, beyond the usual shift between those films, 30% of the barriers differed by over 0.25 eV (14% of their mean), and the worst by 2.5 eV, which can reverse the change on switching. So such a difference may come from the face that was found, and not from the film or electrode."]}, {"quantity": "the energy polarised upwards less downwards, in J/m²", "methods_and_checks": ["Each is a shorted, periodic stack at 0 K, relaxed in r²SCAN+rVV10 in VASP from one domain, with interfaces that the learned potential PET-MAD proposed. The other methods are single points on that structure. The electrodes are strained onto the film, by amounts and in cells that can differ between members. An alloy is one ordered arrangement. A stack with an electrode of pure Fe, Co or Ni has collinear spin, and any other has no spin, even if it's magnetic. These energies have no measured values to be checked against. Faces of nearly the same energy can have very different barriers, and the search can miss a lower one. Between HfO₂, Hf₀.₅Zr₀.₅O₂ and ZrO₂ on one electrode, beyond the usual shift between those films, 30% of the barriers differed by over 0.25 eV (14% of their mean), and the worst by 2.5 eV, which can reverse the change on switching. So such a difference may come from the face that was found, and not from the film or electrode."]}]}